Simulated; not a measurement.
{"formula": "CsPuVSe4", "space_group": "P2_1/m", "property": "orbital make-up of the electronic states", "method": {"name": "r²SCAN+rVV10, with Löwdin's projections of the states", "program": "our DFT code", "known_error": "In our tests on 61 crystals, our DFT code and VASP agreed within 0.05 eV on a centre and 1 point on a share nine times in ten, but another choice of orbitals often changes a share by 10 to 60% of itself, and typically moves a centre by 0.1 eV, or by 0.3 for an early metal's d and 0.7 for a metal's p."}, "notes": ["Our DFT code projects the states on free atoms' orbitals, made orthogonal by Löwdin's method, and our own script averages over energy, so counts and shares are approximate.", "A shell's centre is the mean energy of the middle 80% of its filled states, over all its element's atoms, and its marks are the means around their 10% and 90% points. Its count includes its share of the bonds, so a formally empty shell has one too.", "Energies are from the valence-band top, and states are counted down to −12 eV, or −17 for Cs 5p, Pu 6d, V 3d and Se 4p. A shell may have gaps between its marks, so its centre is a mean and needn't be a level. Weight in a distant band can pull a mark far out, and the centre too.", "In reality the 5f states of Pu are much changed by spin–orbit coupling and by correlation, which are left out, so their figures are only a rough guide.", "The shares of the highest filled and the lowest empty state are means over any states that are degenerate with them. Those within 0.3 eV can differ, since a flatter band nearby can outweigh that state.", "The rest of the states lies in shells that aren't named, such as most elements' outer s, or in no orbital, as between the atoms. Most metals' empty p shells aren't projected on, so their neighbours' counts and shares take in part of that weight.", "The empty d shell of Cs isn't projected on, so the other atoms' shares take in part of that weight.", "The d shell of Pu is wide enough to take in part of the neighbours' states, so its weight in the filled states can be too high.", "These states are calculated without spin–orbit coupling, which would split Cs 5p and Se 4p.", "The remaining notes are on the crystal's structure and ground state.", "A partly filled 5f shell has several states in r²SCAN, and a calculation can end in one that is up to 0.1 eV per atom above the lowest, with another gap and another ranking of the magnetic orders.", "r²SCAN puts the filled 5f levels of plutonium too high and the empty ones too low, so the real gap may be much wider than r²SCAN's.", "r²SCAN+rVV10 can choose the wrong magnetic order, or give one to a crystal that really has none."], "caution": "The crystal's structure or ground state is in some doubt; see the notes after the results.", "values": {"filled_shells": {"Cs 5p": {"electrons_per_atom": 6.0, "centre_eV": -8.82, "lower_mark_eV": -8.9, "upper_mark_eV": -8.7}, "Pu 6d": {"electrons_per_atom": 2.1, "centre_eV": null, "lower_mark_eV": null, "upper_mark_eV": -1.7}, "Pu 5f": {"electrons_per_atom": 5.4, "centre_eV": -0.9, "lower_mark_eV": -2.1, "upper_mark_eV": -0.3}, "V 3d": {"electrons_per_atom": 3.7, "centre_eV": -2.65, "lower_mark_eV": -5.1, "upper_mark_eV": -0.4}, "Se 4p": {"electrons_per_atom": 4.5, "centre_eV": -2.88, "lower_mark_eV": -4.2, "upper_mark_eV": -1.7}}, "shares_within_0.3_eV_of_the_valence_band_top_percent": {"Pu 5f": 44, "V 3d": 35, "Se 4p": 13, "Pu 6d": 5, "the rest": 3}, "shares_within_0.3_eV_of_the_conduction_band_bottom_percent": {"Pu 5f": 44, "V 3d": 35, "Se 4p": 15, "Pu 6d": 4, "the rest": 3}, "shares_of_the_highest_filled_state_percent": {"Pu 5f": 47, "V 3d": 28, "Se 4p": 13, "Pu 6d": 10, "the rest": 2}, "shares_of_the_lowest_empty_state_percent": {"Pu 5f": 47, "V 3d": 30, "Se 4p": 14, "Pu 6d": 5, "the rest": 4}, "other_spins_edge_below_the_valence_band_top_eV": 1.16, "other_spins_edge_above_the_conduction_band_bottom_eV": 0.93, "top_and_bottom_have_opposite_spins": false}, "structure": {"cell": {"a": 6.703, "b": 6.926, "c": 9.724, "beta": 109.33}, "sites": [["Cs", "2e", 0.2454, 0.25, 0.4409], ["Pu", "2e", 0.2771, 0.25, 0.9519], ["V", "2e", 0.7186, 0.25, 0.8346], ["Se", "2e", 0.9121, 0.25, 0.6776], ["Se", "2e", 0.9257, 0.25, 0.0731], ["Se", "4f", 0.4811, 0.5086, 0.7951]], "relaxed_in": "r²SCAN+rVV10", "starting_structure": "a calculated one from the Alexandria database"}, "ground_state": {"method": "r²SCAN+rVV10", "program": "our DFT code", "energy_above_hull_meV_per_atom": 59, "magnetic_order": "ferromagnetic", "kind_of_order_is_decided_in_this_method": false}, "notes_on_the_results": {"notes": ["Part of Pu 6d lies far down, among the s bands, which pull its lower mark down to −13.0 eV, and can pull its centre too, which comes out at −4.90 eV, so neither is given as a value.", "The highest energy at which Cs 5p holds most of the states is −8.69 eV, and the next band begins 3.70 eV above that.", "The remaining notes are on the crystal's structure and ground state.", "The ground state's moments on plutonium are the spins alone, without the orbital moments that spin–orbit coupling brings. The real moments on plutonium, and their order, may be quite different, or they may vanish.", "The magnetic order is undecided, since the lowest states are too close to rank with confidence."]}, "run_times": {"this_property": ["Our DFT code, r²SCAN+rVV10 single point with density of states (14 atoms, 100 k-points, 432-point k-mesh for the density of states, spin-polarised): 4.2 min on 16 vCPUs (Intel Xeon)."]}}